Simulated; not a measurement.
{"formula": "C12H26N6O8", "space_group": "P-1", "property": "phonon spectrum", "method": {"name": "harmonic phonons by finite displacements in r²SCAN+rVV10", "program": "Our DFT code for the forces and phonopy 4.13 for the interpolation, with our own scripts for the force constants and sums", "known_error": "In our tests of r²SCAN, 11 of 136 crystals with a measured structure had an imaginary mode, and in 7 crystals whose lowest mode was at 20i to 73i cm⁻¹, VASP's lay within 9 cm⁻¹ of it."}, "notes": ["The force constants are from frozen waves at 8 distinct wavevectors, on a superlattice that is at least 10 Å across.", "The LO–TO splitting is from Born charges and ε∞ found by perturbation theory in our DFT code with r²SCAN.", "The optical frequencies at Γ are without the shift of the longitudinal modes.", "The zone's boundary is listed only where a wave doubles the cell.", "The dispersion's lines are in the reciprocal axes of the conventional cell, and run from Γ up to the wave that doubles the primitive cell. A point with * is interpolated, which is least sure for the lowest branches, and can make a real mode imaginary. At ζ = 0 the longitudinal modes have their shift for that direction. Only the lowest and the highest modes are listed, and … stands for the rest.", "A negative frequency is an imaginary one.", "Wavevectors q are in the reciprocal axes of the conventional cell.", "The remaining notes are on the crystal's structure and ground state.", "The gap in r²SCAN+rVV10 is typically 20 to 30% too narrow, by our tests."], "caution": "Some of these results are doubtful; see the notes after them.", "values": {"has_imaginary_modes": true, "most_imaginary_frequency_cm-1": -533, "most_imaginary_at": "Γ", "highest_frequency_cm-1": 3583, "optical_frequencies_at_gamma_cm-1": [-533, -493, 78, 78, 91, 93, 98, 100, 103, 106, 116, 120, 126, 127, 133, 140, 141, 151, 153, 161, 163, 166, 172, 172, 176, 179, 188, 197, 209, 225, 238, 276, 280, 289, 299, 407, 408, 416, 436, 486, 502, 516, 538, 540, 546, 550, 552, 560, 563, 575, 584, 590, 599, 608, 618, 650, 671, 696, 742, 743, 745, 754, 762, 776, 797, 799, 808, 830, 835, 872, 875, 934, 951, 979, 987, 1023, 1024, 1034, 1045, 1084, 1087, 1092, 1094, 1105, 1110, 1115, 1121, 1170, 1170, 1177, 1177, 1231, 1234, 1269, 1288, 1314, 1322, 1324, 1330, 1334, 1345, 1357, 1375, 1422, 1429, 1430, 1433, 1437, 1445, 1447, 1450, 1501, 1505, 1563, 1564, 1622, 1630, 1630, 1637, 1637, 1649, 1674, 1675, 1677, 1705, 1721, 1722, 1758, 1766, 3005, 3005, 3018, 3018, 3031, 3032, 3047, 3047, 3056, 3057, 3082, 3082, 3258, 3268, 3291, 3296, 3441, 3444, 3506, 3516, 3546, 3553, 3571, 3573], "highest_longitudinal_frequency_at_gamma_cm-1": 3583, "frequencies_at_zone_boundary_cm-1": {"q = (1/2, 1/2, 0)": [-526, -460, 42, 49, 63, 68, 81, 81, 96, 99, 100, 107, 109, 116, 116, 128, 135, 141, 142, 143, 153, 155, 161, 161, 165, 166, 167, 173, 178, 185, 205, 216, 226, 249, 274, 281, 291, 298, 405, 417, 425, 426, 480, 487, 501, 536, 541, 549, 550, 551, 562, 564, 574, 585, 587, 598, 620, 623, 664, 684, 696, 740, 742, 745, 756, 759, 779, 790, 794, 810, 820, 836, 876, 877, 934, 951, 979, 984, 1024, 1025, 1034, 1049, 1082, 1086, 1091, 1092, 1104, 1111, 1115, 1121, 1170, 1172, 1183, 1184, 1234, 1240, 1269, 1287, 1310, 1316, 1324, 1325, 1327, 1338, 1353, 1371, 1422, 1424, 1433, 1436, 1442, 1446, 1447, 1451, 1503, 1506, 1561, 1568, 1626, 1628, 1634, 1639, 1643, 1654, 1678, 1678, 1687, 1705, 1713, 1741, 1756, 1770, 3005, 3006, 3018, 3019, 3031, 3032, 3046, 3046, 3057, 3057, 3082, 3082, 3261, 3267, 3293, 3296, 3443, 3446, 3507, 3519, 3546, 3554, 3570, 3572], "q = (1/2, 0, 1/2)": [-516, -484, 51, 57, 71, 82, 86, 87, 89, 97, 98, 98, 110, 116, 122, 123, 125, 133, 137, 147, 148, 155, 158, 163, 166, 168, 172, 173, 185, 190, 205, 215, 226, 244, 274, 280, 294, 294, 396, 408, 421, 450, 482, 488, 499, 541, 543, 543, 552, 553, 560, 563, 568, 584, 588, 606, 617, 625, 663, 683, 699, 739, 742, 745, 759, 762, 770, 787, 797, 809, 823, 838, 875, 878, 936, 952, 979, 984, 1023, 1025, 1034, 1043, 1083, 1084, 1091, 1092, 1104, 1109, 1116, 1116, 1170, 1172, 1182, 1184, 1235, 1241, 1269, 1287, 1310, 1316, 1324, 1324, 1328, 1337, 1353, 1371, 1422, 1424, 1432, 1437, 1441, 1445, 1449, 1451, 1504, 1506, 1561, 1568, 1622, 1628, 1631, 1637, 1652, 1665, 1678, 1682, 1687, 1697, 1701, 1724, 1764, 1781, 3005, 3006, 3018, 3019, 3031, 3032, 3046, 3047, 3057, 3057, 3082, 3082, 3262, 3266, 3294, 3297, 3442, 3448, 3507, 3519, 3546, 3554, 3570, 3573], "q = (0, 0, 1/2)": [-513, -501, 46, 51, 55, 57, 83, 88, 93, 96, 103, 103, 109, 113, 115, 116, 123, 131, 136, 146, 151, 151, 159, 163, 165, 168, 169, 175, 191, 193, 212, 214, 228, 239, 272, 274, 295, 296, 412, 415, 425, 435, 506, 506, 510, 516, 540, 541, 551, 552, 563, 564, 581, 587, 596, 604, 612, 619, 656, 669, 713, 713, 743, 743, 760, 777, 788, 791, 793, 802, 831, 838, 873, 874, 941, 944, 982, 984, 1023, 1024, 1039, 1040, 1084, 1087, 1092, 1094, 1106, 1109, 1117, 1118, 1170, 1171, 1176, 1178, 1232, 1234, 1270, 1288, 1318, 1320, 1324, 1328, 1335, 1339, 1368, 1371, 1426, 1426, 1433, 1434, 1439, 1442, 1447, 1453, 1502, 1503, 1563, 1564, 1623, 1629, 1632, 1636, 1639, 1648, 1674, 1677, 1699, 1699, 1720, 1722, 1763, 1765, 3005, 3005, 3018, 3018, 3031, 3032, 3047, 3047, 3056, 3057, 3082, 3082, 3269, 3276, 3291, 3299, 3442, 3443, 3506, 3516, 3546, 3553, 3576, 3576], "q = (0, 1/2, 1/2)": [-503, 44, 56, 60, 64, 75, 78, 78, 86, 93, 109, 110, 112, 112, 121, 122, 126, 129, 140, 146, 154, 155, 158, 166, 168, 173, 178, 184, 188, 197, 205, 221, 236, 278, 278, 289, 294, 304, 407, 418, 419, 483, 503, 510, 524, 540, 541, 544, 552, 553, 562, 563, 568, 583, 593, 604, 616, 622, 650, 672, 701, 743, 744, 744, 759, 774, 785, 800, 807, 818, 835, 837, 873, 873, 936, 952, 987, 992, 1024, 1024, 1034, 1040, 1084, 1089, 1092, 1093, 1104, 1110, 1118, 1119, 1170, 1172, 1177, 1177, 1231, 1234, 1270, 1289, 1314, 1322, 1327, 1330, 1334, 1345, 1358, 1376, 1422, 1429, 1431, 1433, 1441, 1445, 1447, 1457, 1502, 1504, 1559, 1565, 1622, 1622, 1628, 1635, 1650, 1667, 1677, 1683, 1686, 1702, 1707, 1715, 1765, 1771, 3005, 3005, 3018, 3018, 3031, 3033, 3047, 3047, 3056, 3057, 3082, 3082, 3259, 3267, 3291, 3298, 3442, 3446, 3506, 3522, 3546, 3559, 3570, 3575], "q = (1/2, 0, 0)": [-501, -499, 60, 66, 70, 76, 81, 90, 96, 98, 104, 106, 112, 117, 128, 129, 131, 134, 140, 141, 142, 145, 147, 149, 161, 168, 171, 173, 192, 195, 206, 213, 226, 249, 272, 272, 294, 298, 413, 416, 419, 433, 482, 497, 506, 507, 540, 542, 552, 553, 558, 564, 582, 591, 600, 608, 613, 616, 670, 681, 715, 715, 740, 742, 758, 773, 788, 790, 795, 798, 827, 831, 876, 877, 945, 946, 981, 982, 1024, 1024, 1037, 1039, 1083, 1084, 1091, 1091, 1107, 1108, 1116, 1116, 1171, 1172, 1183, 1184, 1238, 1238, 1270, 1287, 1314, 1318, 1321, 1322, 1330, 1331, 1363, 1365, 1422, 1426, 1429, 1438, 1442, 1445, 1449, 1451, 1504, 1506, 1564, 1565, 1624, 1625, 1632, 1636, 1656, 1667, 1672, 1683, 1690, 1690, 1707, 1722, 1770, 1773, 3005, 3005, 3018, 3019, 3031, 3032, 3046, 3047, 3057, 3057, 3082, 3082, 3263, 3266, 3290, 3298, 3442, 3447, 3507, 3519, 3546, 3553, 3572, 3572], "q = (1/2, 1/2, 1/2)": [-499, -483, 55, 59, 59, 74, 77, 90, 99, 100, 102, 109, 110, 118, 119, 122, 128, 132, 134, 146, 147, 150, 155, 159, 163, 166, 169, 174, 191, 194, 211, 213, 229, 248, 273, 273, 292, 295, 401, 415, 417, 438, 483, 497, 505, 509, 542, 542, 551, 551, 559, 563, 583, 588, 600, 603, 610, 619, 669, 680, 713, 713, 740, 742, 760, 769, 787, 789, 793, 800, 828, 830, 875, 879, 943, 944, 982, 982, 1024, 1024, 1040, 1043, 1082, 1085, 1091, 1091, 1108, 1109, 1116, 1117, 1170, 1171, 1183, 1184, 1237, 1237, 1269, 1287, 1314, 1317, 1320, 1322, 1330, 1331, 1364, 1364, 1422, 1425, 1429, 1437, 1442, 1444, 1450, 1451, 1504, 1505, 1564, 1564, 1625, 1630, 1634, 1640, 1648, 1651, 1675, 1684, 1688, 1694, 1718, 1742, 1760, 1766, 3005, 3006, 3018, 3019, 3031, 3032, 3046, 3047, 3057, 3057, 3082, 3082, 3264, 3264, 3291, 3297, 3443, 3445, 3507, 3519, 3547, 3553, 3572, 3572], "q = (0, 1/2, 0)": [-342, -237, 29, 40, 61, 67, 89, 93, 101, 106, 106, 107, 117, 117, 128, 130, 130, 133, 138, 140, 140, 146, 153, 154, 160, 167, 173, 174, 192, 205, 212, 224, 239, 244, 272, 272, 300, 313, 414, 415, 433, 437, 502, 506, 506, 520, 540, 540, 552, 555, 562, 565, 583, 585, 592, 606, 612, 612, 654, 670, 726, 729, 743, 744, 758, 777, 790, 794, 796, 798, 828, 839, 872, 874, 947, 952, 982, 987, 1023, 1024, 1038, 1038, 1086, 1087, 1092, 1094, 1107, 1108, 1118, 1118, 1170, 1172, 1177, 1178, 1233, 1234, 1269, 1288, 1317, 1319, 1323, 1328, 1335, 1340, 1369, 1375, 1425, 1426, 1433, 1437, 1440, 1441, 1448, 1457, 1501, 1505, 1559, 1563, 1622, 1625, 1625, 1633, 1657, 1665, 1674, 1678, 1696, 1699, 1706, 1724, 1766, 1770, 3005, 3005, 3018, 3018, 3031, 3032, 3047, 3047, 3056, 3057, 3082, 3083, 3265, 3269, 3291, 3298, 3442, 3445, 3506, 3521, 3546, 3557, 3574, 3578]}, "dispersion_cm-1": {"(ζ, 0, 0)": {"ζ = 0": [-529, -351, 0, 0, 0, 78, 79, 91, 94, 98, 100, 103, 107, 116, 120, 126, 127, "…", 3519, 3546, 3555, 3573, 3573], "ζ = 5/24*": [-532, -395, 37, 39, 64, 68, 83, 85, 90, 95, 101, 102, 110, 116, 120, "…", 3519, 3546, 3555, 3572, 3573], "ζ = 1/4*": [-531, -410, 43, 46, 65, 76, 82, 84, 89, 95, 100, 102, 110, 116, 119, "…", 3519, 3546, 3554, 3572, 3573], "ζ = 1/2": [-501, -499, 60, 66, 70, 76, 81, 90, 96, 98, 104, 106, 112, 117, 128, "…", 3519, 3546, 3553, 3572, 3572]}, "(0, ζ, 0)": {"ζ = 0": [-532, 0, 0, 0, 58, 79, 80, 91, 97, 100, 103, 103, 108, 116, 120, 127, 128, "…", 3520, 3546, 3559, 3573, 3578], "ζ = 1/4*": [-470, -92, 15, 39, 57, 73, 82, 88, 93, 97, 101, 105, 110, 117, 120, "…", 3520, 3546, 3558, 3574, 3578], "ζ = 1/2": [-342, -237, 29, 40, 61, 67, 89, 93, 101, 106, 106, 107, 117, 117, 127, "…", 3521, 3547, 3557, 3574, 3578]}, "(0, 0, ζ)": {"ζ = 0": [-522, -493, 0, 0, 0, 78, 79, 91, 93, 98, 100, 103, 106, 116, 120, 126, 127, "…", 3516, 3546, 3553, 3573, 3578], "ζ = 1/4*": [-518, -496, 25, 26, 57, 71, 79, 81, 92, 94, 99, 103, 107, 117, 122, "…", 3516, 3546, 3553, 3574, 3577], "ζ = 1/2": [-513, -501, 46, 51, 55, 57, 83, 88, 93, 96, 103, 103, 109, 113, 115, "…", 3516, 3546, 3553, 3576, 3576]}}, "density_of_states": {"bin_width_cm-1": 200, "percent_of_modes": [18, 5, 11, 9, 6, 10, 8, 8, 9, 0, 0, 0, 0, 0, 0, 8, 3, 5], "percent_imaginary": 1.2}, "mean_frequency_cm-1": null, "zero_point_energy_meV_per_atom": null, "vibrational_entropy_J_per_K_mol_atoms": null, "isochoric_heat_capacity_J_per_K_mol_atoms": null}, "structure": {"cell": {"a": 5.148, "b": 8.395, "c": 10.341, "alpha": 69.65, "beta": 76.22, "gamma": 88.8}, "sites": [["C", "2i", 0.0251, 0.717, 0.1559], ["C", "2i", 0.0442, 0.5316, 0.2416], ["C", "2i", 0.1359, 0.2475, 0.9538], ["C", "2i", 0.2336, 0.5258, 0.3346], ["C", "2i", 0.2588, 0.3554, 0.4427], ["C", "2i", 0.3924, 0.8822, 0.7424], ["H", "1a", 0, 0, 0], ["H", "1h", 0.5, 0.5, 0.5], ["H", "2i", 0.0621, 0.2145, 0.7726], ["H", "2i", 0.1196, 0.4611, 0.1706], ["H", "2i", 0.1532, 0.5267, 0.6922], ["H", "2i", 0.119, 0.814, 0.6506], ["H", "2i", 0.1754, 0.6133, 0.3926], ["H", "2i", 0.2264, 0.7782, 0.1007], ["H", "2i", 0.2186, 0.0278, 0.5847], ["H", "2i", 0.2883, 0.6257, 0.8496], ["H", "2i", 0.3339, 0.0073, 0.1958], ["H", "2i", 0.4348, 0.5743, 0.2675], ["H", "2i", 0.4535, 0.8722, 0.3395], ["H", "2i", 0.4677, 0.2914, 0.0977], ["O", "2i", 0.1314, 0.2249, 0.4568], ["O", "2i", 0.136, 0.0894, 0.0321], ["O", "2i", 0.2624, 0.3631, 0.9663], ["O", "2i", 0.4208, 0.3558, 0.5215], ["N", "2i", 0.2362, 0.9082, 0.6528], ["N", "2i", 0.4035, 0.7286, 0.8373], ["N", "2i", 0.4585, 0.9868, 0.2618]], "relaxed_in": "r²SCAN+rVV10", "starting_structure": "a measured one from the Crystallography Open Database"}, "ground_state": {"method": "r²SCAN+rVV10", "program": "our DFT code", "energy_above_hull_meV_per_atom": 77, "magnetic_order": "none"}, "notes_on_the_results": {"notes": ["There are imaginary modes at 8 of the 8 wavevectors that were calculated. The lowest calculated mode is 533i cm⁻¹ at Γ. It has 80% of its kinetic energy on H and 13% on C. H moves furthest. So the crystal would distort at 0 K, unless zero-point motion prevents it. Heat can make such a structure stable, which harmonic phonons can't show.", "The sums over the modes don't count as values, since they need every mode to be real. With every imaginary mode, which is 1.2% of all, taken as a real one of the same size, the sums over the zone give a mean frequency of 1189 cm⁻¹, a zero-point energy of 221.2 meV per atom, and at 298 K an entropy of 9.9 and a heat capacity of 9.2 J/(K·mol of atoms). The lowest gap in the spectrum runs from 684 to 695 cm⁻¹.", "The remaining notes are on the crystal's structure and ground state.", "Its volume ends 5% smaller than in the measured structure from which it began. The calculation leaves out thermal and zero-point expansion."]}, "run_times": {"this_property": ["Our DFT code, r²SCAN+rVV10 single point, 727 runs: from 7 s (52 atoms, 48 k-points) to 75 s (104 atoms, 24 k-points) on 16 vCPUs, summing to 4.6 h.", "Our DFT code, r²SCAN DFPT permittivity and Born charges with their ground state (52 atoms, 36 k-points, further k-points of its own for the field's response): 13 s on 16 vCPUs (AMD EPYC).", "phonopy, phonon spectrum and thermal properties from given force constants (52 atoms): 1.8 min on 4 vCPUs (Intel Xeon).", "phonopy, phonon density of states from given force constants (52 atoms): 17 s on 4 vCPUs (Intel Xeon).", "phonopy, phonon dispersion from given force constants (52 atoms): 3 s on 4 vCPUs (Intel Xeon).", "Together these used 74 vCPU-hours."]}}